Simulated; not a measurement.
{"title": "A matched pair for the selective deposition of Mo: MoO₂Cl₂, with HCOOH as the inhibitor, on TiN(100) and on Al₂O₃", "precursor": "MoO₂Cl₂ [dichlorodioxomolybdenum]", "inhibitor": "HCOOH [formic acid]", "co-reactant": "H₂ [hydrogen]", "series": ["Selective deposition: MoO₂Cl₂ [dichlorodioxomolybdenum], after each inhibitor, on two surfaces. The first is bare TiN(100), and the second is amorphous Al₂O₃ with 7.2 OH per nm²"], "method": "Plane-wave PAW DFT, on periodic slabs. Learned potentials quenched any glass and proposed the poses and paths, and r²SCAN+rVV10 refined the lowest, so it gives the structures, bond lengths and charges. The other functionals' energies are single points on those structures, with hybrids only where the slab has a gap. A lower pose or path may exist, and only a few sorts of first reaction were searched. On a layer those were up to three sorts at what is left of the surface, and one attack on the inhibitor.", "known_errors": "Such calculations failed our test of whether they predict a measured selectivity. A kinetic rule, which we fixed beforehand, turned their energies into a call of growth on one surface, on the other, or with no selectivity. It was right for 22 of 50 published cases (44%), where always saying “no selectivity” is right for 25. Of the 25 selective cases it got 6 and had 3 backwards, and it called 9 of the other 25 selective. Where all the functionals agreed it was right for 19 of 38. On 24 further cases it got 11, as does that same guess. This tests the slabs, the energies and that rule together, and says nothing of any one energy's accuracy. The simpler comparisons of rates that are given here weren't tested themselves, and neither they nor the methods' agreement should be read as a forecast of whether or where a film grows. Each surface is one small, ideal patch, which is taken to stay as it is. A rate is that of the most reactive site that was found, however scarce, so a face with few such sites can seem as reactive as one with many. Steps, grain boundaries, dirt, later reactions, the precursor's decomposition in the gas and the growth of nuclei are left out, so a ratio of first steps' rates isn't a film's selectivity. This method's transition states missed our check against measurements: r²SCAN+rVV10 put 18 of 19, mostly of small molecules on silicon and metals, lower against the gas than experiments do, and was off by 0.38 eV on average (76% of their mean size, or 3.7 decades in a rate at 250 °C), and rev-vdW-DF2 by 0.30 eV (59%). A second check judged r²SCAN+rVV10's mean errors by pass marks that we fixed beforehand. Its measurements are mostly of small molecules, and its desorptions mostly of weakly bound ones, near 200 K. The 55 free-energy barriers to desorption from metals were 22% off, mostly too high, which passes, but is no better than guessing one value for all (rev-vdW-DF2 was 30% off, mostly too low, and misses). Without Au and Ag r²SCAN+rVV10's error is 32%, which would miss. The 31 on bare oxides and graphite were 18% off, which passes (rev-vdW-DF2 was 29% off, and misses). The 20 prefactors of desorption were 1.5 decades off, mostly too high, which only just passes, but is no better than guessing one value for all. The 16 free-energy barriers to a first reaction on metals were 26% off, mostly too low, which misses (rev-vdW-DF2 was 26% off, mostly too low, and misses). The 14 free-energy barriers to a layer's decomposition on metals were 51% off, mostly too high, which misses, and is no better than guessing one value for all (rev-vdW-DF2 was 50% off, and misses). The worst was four times too high, in a perfect layer that left its fragments no free site, and 3 more layers gave no value. The 10 chances that a precursor reacts at a collision were 4.2 decades off, too high in 8, which misses, and is no better than guessing one value for all (rev-vdW-DF2 was 4.0 decades off, too high in 8, and misses). About half of those references are our estimates from the dose that saturates a face, whereas the calculation is for its best site. The 12 chances that H₂ or CH₄ reacts at a collision with a metal were 1.6 decades off, too high in 12, which passes (rev-vdW-DF2 was 1.0 decades off, too high in 10, and passes). The 43 full layers' densities were 27% off, which misses. On metals the outcome was right for 42 of 43 molecules that react on heating, and 18 of 27 that leave whole, which misses. Another 5 of its slowest cases hadn't ended. No rate was checked for a precursor of Mo, Ru or Hf, on a native oxide, or for any precursor on a layer. The Al₂O₃ slab isn't in its lowest form. The values here count from the slab as it was prepared, unless they say otherwise.", "definitions": "Energies are electronic ones, in eV, with no zero-point term. A binding energy, a top and a reaction energy count from the surface and the molecule apart, and are negative where they lie lower. A reaction's top is its highest saddle, or what stands in for one, and its products may lie higher still. Its barrier is that top above the whole molecule's bound state, as it's given. No barrier was searched between that state and the gas or a path's start, so the desorption barrier is taken as the binding's size. A reaction's values are those of the site where its path was followed, and its product may lie lower at another. A table of the fastest reaction's rates takes each method's own fastest at each temperature. But on a layer each reaction's way in from the gas was followed too, and gives the top where it's the harder step. A layer's loss counts from the intact layer, with any co-reactant apart. It's that of one of the better-held molecules, so a weaker one may go sooner, and the last ones later. A method that has no value for it is given r²SCAN+rVV10's in the fates. Those and the uptakes are a freshly dosed layer's, before any co-reactant. A star marks what is bound to the surface, and ·H a molecule or ligand that has taken up a hydrogen.", "rates": {"about": "Rates are by transition-state theory, from each named method's energies on r²SCAN+rVV10's structures, with a value for each temperature. The spread is the range of the methods' logarithms. rev-vdW-DF2 and optB88-vdW are close kin, so their agreement shows little. Gases are ideal, with their translation, rigid rotation, symmetry number and spin. Calculated vibrations are r²SCAN+rVV10's harmonic ones, of the whole molecule and of the surface's light atoms that it engages. A small imaginary one counts as real, and any under 50 cm⁻¹ is raised to that. Vibrations from the clean face are r²SCAN+rVV10's harmonic ones for the same sort of state without the inhibitor, so they leave out any entropy that crowding takes. Estimated vibrations come from a rule of ours, which turns a gas's rigid motions into soft vibrations and is fitted to calculated ones, so their prefactors are only typical ones. On 919 calculated states, most of them outside that fit, it misses the free energy's thermal part by 12% on average (about 13-fold in a rate at 280 °C), and by far more with bulky ligands, so it's shifted to match a like calculated state where there is one. Every site is taken to cover 0.2 nm², to match the calculated one, to ignore its neighbours and to trap each molecule that strikes it while it's empty. Desorption follows from that by detailed balance. “At once” marks a constant over kT/h, about 10¹³ s⁻¹, where this theory fails and no spread is given. A reaction's rate is how fast an unreacted site is converted for good, if that were its only reaction. A product can fall back until its by-product leaves, or until a further step uses it up, which is assumed to take a second. Only the time that a site spends unreacted is counted, so a rate can exceed that step's. A reaction with no barrier, whose product lies below the bound molecule, is taken straight from the gas, with no wait as that molecule, so its rate is an upper limit. A layer's group that leaves as a molecule counts as lost only once it's in the gas. An H atom that splits off an arriving molecule on a metal is assumed not to return. The rate includes the wait for a molecule, so it can't exceed the collisions, and methods that all reach that limit may still differ on the barrier. Tunnelling, other conformers and a weakly bound molecule's free gliding are left out, so the spread isn't the whole error. These are single steps on an ideal face, and not rates of growth.", "celsius": [250, 400, 550], "pressures_Pa": {"precursor": 10, "inhibitor": 100, "co-reactant": 100}}, "surfaces": {"TiN(100)": {"is": "bare TiN(100)", "work_function_eV": {"r²SCAN+rVV10": 2.79}}, "Al₂O₃": {"is": "amorphous Al₂O₃ with 7.2 OH per nm²", "note": "This is one patch of 1.1 nm² of one glass, whose sites differ from each other and from other patches'.", "slab's_band_edges_from_the_vacuum_eV": {"r²SCAN+rVV10": {"highest_filled": -6.72, "lowest_empty": -2.14}, "HSE06-D3(BJ)": {"highest_filled": -7.6, "lowest_empty": -1.92}}}}, "precursor_on_the_clean_surfaces": {"TiN(100)": {"whole_molecule": {"held_by": "2 bonds between its O and the face's Ti, 1 bond between its Mo and the face's N and 2 bonds between its Cl and the face's Ti", "shortest_distances_Å": {"its O to the face's Ti": 1.91, "its Mo to the face's N": 2.03, "its Cl to the face's Ti": 2.45}, "its_most_stretched_bond": "Mo–Cl, by 13%", "bader_charge_of_the_bound_molecule_e": -1.6, "binding_energy_eV": {"r²SCAN+rVV10": -4.87, "rev-vdW-DF2": -4.16, "optB88-vdW": -4.36, "spread": "0.71 eV (15%)"}, "vibrations": "calculated", "desorption": {"log10_prefactor_per_second_at_400_C": 18.5, "log10_rate_constant_per_second": {"r²SCAN+rVV10": [-27.1, -16.9, -10.5], "rev-vdW-DF2": [-20.3, -11.6, -6.1], "optB88-vdW": [-22.2, -13.1, -7.4], "spread": [6.8, 5.3]}}}, "fastest_reaction_by_r²SCAN+rVV10_at_400_C": {"equation": "MoO₂Cl₂ → MoO₂Cl* + Cl*", "doubts": ["Some of these results are doubtful; see the notes after them."], "sort": "scission of its Mo–Cl bond", "lengths_at_its_top_Å": {"Mo–Cl, parting": 4.0}, "bader_charge_of_the_gas's_atoms_at_its_end_e": -1.69, "reaction_energy_eV": {"r²SCAN+rVV10": -4.26, "rev-vdW-DF2": -3.53, "optB88-vdW": -3.77, "spread": "0.73 eV (17%)"}, "vibrations": "calculated", "log10_prefactor_per_second_at_400_C": 12.6, "notes_on_the_results": {"doubts": ["By r²SCAN+rVV10 at 400 °C its product mostly falls back, so its rate rests on the assumed further step, and would be higher if that is quicker."]}}}, "Al₂O₃": "It isn't given here."}, "inhibitor_on_the_clean_surfaces": {"TiN(100)": {"whole_molecule": {"held_by": "1 bond between its O and the face's Ti and 1 hydrogen bond between its H and the face's N", "shortest_distances_Å": {"its O to the face's Ti": 2.18, "its H to the face's N": 1.5}, "its_most_stretched_bond": "O–H, by 12%", "bader_charge_of_the_bound_molecule_e": -0.13, "binding_energy_eV": {"r²SCAN+rVV10": -1.17, "rev-vdW-DF2": -1.0, "optB88-vdW": -1.07, "spread": "0.17 eV (15%)"}, "vibrations": "calculated", "desorption": {"log10_prefactor_per_second_at_400_C": 16.9, "log10_rate_constant_per_second": {"r²SCAN+rVV10": [6.1, 8.5, 10.0], "rev-vdW-DF2": [7.7, 9.8, 11.0], "optB88-vdW": [7.1, 9.3, 10.7], "spread": [1.6, 1.3, 1.0]}}}, "fastest_reaction_by_r²SCAN+rVV10_at_400_C": {"equation": "HCOOH → O₂CH* + H*, by O–H scission, with the H going to the face's N", "doubts": ["Some of these results are doubtful; see the notes after them."], "sort": "scission of its O–H bond at the face's N", "lengths_at_its_top_Å": {"O–H, parting": 1.12, "H–N, forming": 1.43}, "bader_charge_of_the_gas's_atoms_at_its_end_e": -0.42, "reaction_energy_eV": {"r²SCAN+rVV10": -1.89, "rev-vdW-DF2": -1.58, "optB88-vdW": -1.7, "spread": "0.31 eV (16%)"}, "vibrations": "calculated", "log10_prefactor_per_second_at_400_C": 12.8, "notes_on_the_results": {"doubts": ["By r²SCAN+rVV10 at 400 °C its H could return within a second, so its rate holds only if that H is carried off."]}}, "other_reactions": [{"equation": "HCOOH → CHO₂* + H*, by C–H scission, on the face's metal atoms", "doubts": ["Some of these results are doubtful; see the notes after them."], "r²SCAN+rVV10": {"reaction_energy_eV": -0.68}, "notes_on_the_results": {"doubts": ["Its top has no imaginary vibration among the atoms that were moved, so it's very flat, or needs more of the face to move.", "Its reaction energy is that of a lower form of the product, to which no way was calculated."]}}]}, "Al₂O₃": {"cell": "1.11 nm², 111 atoms before the gas, 1×1 k-points and 540 eV", "doubts": ["Some of these results are doubtful; see the notes after them."], "whole_molecule": {"held_by": "1 hydrogen bond between its H and the face's O and 1 hydrogen bond between its O and the face's H", "shortest_distances_Å": {"its H to the face's O": 1.36, "its O to the face's H": 1.62}, "its_most_stretched_bond": "O–H, by 12%", "bader_charge_of_the_bound_molecule_e": -0.06, "binding_energy_eV": {"r²SCAN+rVV10": -1.32, "rev-vdW-DF2": -1.15, "optB88-vdW": -1.24, "HSE06-D3(BJ)": -1.27, "ωB97M-V": -1.23, "spread": "0.17 eV (13%)"}, "vibrations": "calculated", "desorption": {"log10_prefactor_per_second_at_400_C": 17.4, "log10_rate_constant_per_second": {"r²SCAN+rVV10": [5.5, 8.2, 9.8], "rev-vdW-DF2": [7.1, 9.4, 10.8], "optB88-vdW": [6.2, 8.7, 10.3], "HSE06-D3(BJ)": [6.0, 8.6, 10.1], "ωB97M-V": [6.3, 8.8, 10.4], "spread": [1.6, 1.2, 1.0]}}}, "fastest_reaction_by_r²SCAN+rVV10_at_400_C": {"equation": "OH* + HCOOH → O₂CH* + H₂O", "sort": "condensation of its O–H with the face's O–H group", "lengths_at_its_top_Å": {"O–H, parting": 1.85, "H–O, forming": 0.98, "Al–O, forming": 2.47}, "reaction_energy_with_the_by_product_in_the_gas_eV": {"r²SCAN+rVV10": -0.17, "rev-vdW-DF2": -0.03, "optB88-vdW": -0.09, "HSE06-D3(BJ)": -0.13, "ωB97M-V": -0.17, "spread": "0.14 eV (82%)"}, "the_same_with_the_product_settled_to_a_lower_form_which_the_rates_do_not_use_eV": {"r²SCAN+rVV10": -0.77, "rev-vdW-DF2": -0.61, "optB88-vdW": -0.68, "HSE06-D3(BJ)": -0.71, "ωB97M-V": -0.83, "spread": "0.22 eV (29%)"}, "desorption_barrier_of_the_by_product_eV": {"r²SCAN+rVV10": 1.17, "rev-vdW-DF2": 1.08, "optB88-vdW": 1.13, "HSE06-D3(BJ)": 1.04, "ωB97M-V": 1.12, "spread": "0.13 eV (11%)"}, "vibrations": "calculated", "log10_prefactor_per_second_at_400_C": 12.1}, "other_reactions": [{"equation": "HCOOH → CHO₂* + H*", "r²SCAN+rVV10": {"reaction_energy_eV": -1.43}, "notes_on_the_results": {"doubts": ["No barrier was found.", "At 400 °C its product mostly falls back."]}}, {"equation": "HCOOH → O₂CH* + H*, by O–H scission", "doubts": ["Some of these results are doubtful; see the notes after them."], "r²SCAN+rVV10": {"reaction_energy_eV": -1.5}, "notes_on_the_results": {"doubts": ["At 400 °C its product mostly falls back.", "Its reaction energy is that of a lower form of the product, to which no way was calculated."]}}], "notes_on_the_results": {"doubts": ["One of the face's protons moved to, or well towards, another atom under the bound molecule. The binding includes that, and no barrier to it was searched for."]}}}, "inhibitor_layers": {"TiN(100)": {"form": "a layer of CHO₂ from HCOOH, held by O–Ti bonds (HCOOH → CHO₂* + ½ H₂)", "doubts": ["Some of these results are doubtful; see the notes after them."], "molecules_in_the_cell": 10, "molecules_per_nm2": 5.6, "height_Å": 3.7, "bonds_to_the_face": {"O–Ti": {"for_each_molecule": 2.0, "mean_Å": 2.06}}, "share_of_the_face_hidden_from_above": 0.81, "widest_opening_from_above_Å": 1.7, "widest_opening_with_one_missing_Å": 2.9, "energy_of_adding_the_first_eV": {"r²SCAN+rVV10": -2.55, "rev-vdW-DF2": -2.24, "optB88-vdW": -2.39, "spread": "0.31 eV (12%)"}, "loss_by_heat": {"equation": "CHO₂* → H* + CO₂", "doubts": ["Some of these results are doubtful; see the notes after them."], "note": "In r²SCAN+rVV10 its top is crossed far faster than this, and the rate is set by the escape of what leaves.", "reaction_energy_with_the_by_product_adsorbed_eV": {"r²SCAN+rVV10": 2.14, "rev-vdW-DF2": 2.05, "optB88-vdW": 2.04, "spread": "0.10 eV (5%)"}, "reaction_energy_with_the_by_product_in_the_gas_eV": {"r²SCAN+rVV10": 2.91, "rev-vdW-DF2": 2.7, "optB88-vdW": 2.79, "spread": "0.21 eV (7%)"}, "vibrations": "calculated", "log10_rate_per_molecule_per_second": {"r²SCAN+rVV10": [-9.2, -3.4, 0.3], "rev-vdW-DF2": [-7.1, -1.8, 1.6], "optB88-vdW": [-8.0, -2.4, 1.1], "spread": [2.1, 1.6, 1.3]}, "notes_on_the_results": {"doubts": ["A stretch of its way has no located saddle, and a higher one may lie there."]}}, "loss_by_H₂": {"equation": "CHO₂* + H₂ → HCOOH + H*", "doubts": ["Some of these results are doubtful; see the notes after them."], "note": "In r²SCAN+rVV10 its top is crossed far faster than this, and the rate is set by the escape of what leaves.", "reaction_energy_with_the_by_product_adsorbed_eV": {"r²SCAN+rVV10": 1.64, "rev-vdW-DF2": 1.64, "optB88-vdW": 1.67, "spread": "0.03 eV (2%)"}, "reaction_energy_with_the_by_product_in_the_gas_eV": {"r²SCAN+rVV10": 2.87, "rev-vdW-DF2": 2.7, "optB88-vdW": 2.84, "spread": "0.17 eV (6%)"}, "vibrations": "calculated", "log10_rate_per_molecule_per_second": {"r²SCAN+rVV10": [-19.3, -13.1, -9.3], "rev-vdW-DF2": [-17.7, -11.9, -8.6], "optB88-vdW": [-19.0, -12.9, -9.2], "spread": [1.6, 1.2, 0.7]}, "notes_on_the_results": {"doubts": ["A stretch of its way has no located saddle, and a higher one may lie there."]}}, "notes_on_the_results": {"doubts": ["The program warned of the cell with 1 molecule (density in vacuum).", "The program warned of the cell with 2 molecules (density in vacuum).", "The program warned of the cell with 3 molecules (density in vacuum).", "The program warned of the cell with 4 molecules (density in vacuum).", "The program warned of the cell with 6 molecules (density in vacuum).", "The program warned of the cell with 7 molecules (density in vacuum).", "The program warned of the cell with 8 molecules (density in vacuum).", "The program warned of the cell with 9 molecules (density in vacuum).", "The program warned of the cell with 10 molecules (density in vacuum).", "The program warned of the cell with 11 molecules (density in vacuum).", "The program warned of the layer with a hole (density in vacuum)."]}}, "Al₂O₃": {"form": "a layer of CHO₂ from HCOOH, held by O–Al bonds, in place of some of the face's OH (HCOOH + OH* → CHO₂* + H₂O)", "doubts": ["Some of these results are doubtful; see the notes after them."], "molecules_in_the_cell": 5, "molecules_per_nm2": 4.5, "height_Å": 1.5, "bonds_to_the_face": {"O–Al": {"for_each_molecule": 1.8, "mean_Å": 1.92}, "C–Al": {"for_each_molecule": 0.2, "mean_Å": 2.37}}, "hydrogen_bonds": {"the face's O–H to its O": {"for_each_molecule": 0.4, "mean_Å": 1.83}}, "share_of_the_face_hidden_from_above": 0.6, "widest_opening_from_above_Å": 4.2, "face's_protons_left_in_the_cell": {"O–H": 3}, "energy_of_adding_the_first_eV": {"r²SCAN+rVV10": -0.77, "rev-vdW-DF2": -0.61, "optB88-vdW": -0.68, "HSE06-D3(BJ)": -0.71, "ωB97M-V": -0.83, "spread": "0.22 eV (29%)"}, "loss_by_heat": {"equation": "CHO₂* + H* → HCOOH", "doubts": ["Some of these results are doubtful; see the notes after them."], "reaction_energy_with_the_by_product_in_the_gas_eV": {"r²SCAN+rVV10": 1.51, "rev-vdW-DF2": 1.29, "optB88-vdW": 1.38, "HSE06-D3(BJ)": 1.46, "ωB97M-V": 1.46, "spread": "0.22 eV (15%)"}, "vibrations": "calculated", "log10_rate_per_molecule_per_second": {"rev-vdW-DF2": [5.4, 7.4, 8.7], "optB88-vdW": [5.0, 7.2, 8.5], "HSE06-D3(BJ)": [4.3, 6.7, 8.1], "ωB97M-V": [4.1, 6.4, 7.8]}, "notes_on_the_results": {"doubts": ["The layer is crowded, in that its weakest molecule gains 0.6 eV less than a lone one in r²SCAN+rVV10. Any one molecule's loss can relieve that, so a fast loss may only thin the layer."]}}, "loss_by_H₂": {"equation": "CHO₂* + H₂ → HCOOH + H*", "doubts": ["Some of these results are doubtful; see the notes after them."], "note": "In r²SCAN+rVV10 its top is crossed far faster than this, and the rate is set by the escape of what leaves.", "reaction_energy_with_the_by_product_adsorbed_eV": {"rev-vdW-DF2": 1.2, "optB88-vdW": 1.21, "HSE06-D3(BJ)": 1.09, "ωB97M-V": 1.29}, "reaction_energy_with_the_by_product_in_the_gas_eV": {"rev-vdW-DF2": 2.13, "optB88-vdW": 2.25, "HSE06-D3(BJ)": 2.05, "ωB97M-V": 2.19}, "vibrations": "calculated", "log10_rate_per_molecule_per_second": {"rev-vdW-DF2": [-12.4, -7.8, -5.1], "optB88-vdW": [-13.6, -8.7, -5.7], "HSE06-D3(BJ)": [-11.6, -7.2], "ωB97M-V": [-13.0, -8.4, -5.9]}, "notes_on_the_results": {"doubts": ["The layer is crowded, in that its weakest molecule gains 0.6 eV less than a lone one in r²SCAN+rVV10. Any one molecule's loss can relieve that, so a fast loss may only thin the layer."]}}, "notes_on_the_results": {"doubts": ["Its first molecule's energy is -0.77 eV in r²SCAN+rVV10, where the separate calculation of its reactions on the clean face gave -0.17, at another site or in another pose or cell."]}}}, "precursor_on_a_full_layer": {"TiN(100)": {"note": "These take the layer as given, though r²SCAN+rVV10 doesn't show it to stay at 550 °C.", "cell": "1.78 nm², with 200 atoms in the slab and its layer, 2×2 k-points and a cutoff of 540 eV", "whole_molecule": {"held_by": "no bond or hydrogen bond, going by distances", "shortest_distances_Å": {"its Mo to an inhibitor's H": 3.17}, "height_of_its_Mo_above_the_undisturbed_layer's_highest_heavy_atom_Å": 2.9, "bader_charge_of_the_bound_molecule_e": -0.32, "binding_energy_eV": {"r²SCAN+rVV10": -0.6, "rev-vdW-DF2": -0.46, "optB88-vdW": -0.62, "spread": "0.16 eV (27%)"}, "vibrations": "estimated", "desorption": {"log10_prefactor_per_second_at_400_C": 16.4, "log10_rate_constant_per_second": {"r²SCAN+rVV10": [12.0, 13.0, "at once"], "rev-vdW-DF2": ["at once", "at once", "at once"], "optB88-vdW": [11.8, 12.9, "at once"]}}}}, "Al₂O₃": {"note": "These take the layer as given, though r²SCAN+rVV10 doesn't show it to stay at 250 or 400 or 550 °C.", "cell": "1.11 nm², with 121 atoms in the slab and its layer, 1×1 k-points and a cutoff of 540 eV", "doubts": ["Some of these results are doubtful; see the notes after them."], "whole_molecule": {"held_by": "bonding of its Mo to an inhibitor's O", "shortest_distances_Å": {"its Mo to an inhibitor's O": 2.24}, "height_of_its_Mo_above_the_undisturbed_layer's_highest_heavy_atom_Å": 0.6, "bader_charge_of_the_bound_molecule_e": -0.09, "binding_energy_eV": {"r²SCAN+rVV10": -1.01, "rev-vdW-DF2": -0.83, "optB88-vdW": -1.07, "HSE06-D3(BJ)": -1.1, "ωB97M-V": -1.09, "spread": "0.27 eV (27%)"}, "vibrations": "estimated", "desorption": {"log10_prefactor_per_second_at_400_C": 17.9, "log10_rate_constant_per_second": {"r²SCAN+rVV10": [8.4, 10.5, 11.9], "rev-vdW-DF2": [10.1, 11.9, 12.9], "optB88-vdW": [7.8, 10.1, 11.5], "HSE06-D3(BJ)": [7.5, 9.8, 11.3], "ωB97M-V": [7.6, 9.9, 11.3], "spread": [2.6, 2.1, 1.6]}}}, "fastest_reaction_by_r²SCAN+rVV10_at_400_C": {"equation": "O–H* + MoO₂Cl₂ → O–MoO₂Cl* + HCl", "doubts": ["Some of these results are doubtful; see the notes after them."], "sort": "exchange of its Cl with the face's O–H", "lengths_at_its_top_Å": {"O–H, parting": 1.51, "H–Cl, forming": 1.39, "Mo–O, forming": 2.01}, "reaction_energy_with_the_by_product_in_the_gas_eV": {"r²SCAN+rVV10": 0.32, "rev-vdW-DF2": 0.58, "optB88-vdW": 0.38, "HSE06-D3(BJ)": 0.16, "ωB97M-V": 0.2, "spread": "0.42 eV (131%)"}, "desorption_barrier_of_the_by_product_eV": "The products lie under 0.1 eV higher apart than where the path ended, which may be a strained state.", "vibrations": "calculated and estimated", "log10_prefactor_per_second_at_400_C": 13.2, "notes_on_the_results": {"doubts": ["Its saddle wasn't followed down to the reactants and the products.", "Other bonds changed too, or an inhibitor was pushed up, and the energies include that."]}}, "other_reactions": [{"equation": "[CHO₂]* + MoO₂Cl₂ → Cl* + [CHO₂]MoO₂Cl*, where the inhibitor's group is in square brackets", "doubts": ["Some of these results are doubtful; see the notes after them."], "notes_on_the_results": {"doubts": ["At 400 °C its product mostly falls back.", "Its saddle wasn't followed down to the reactants and the products.", "Other bonds changed too, or an inhibitor was pushed up, and the energies include that."]}}], "notes_on_the_results": {"doubts": ["D3's coefficients for Mo switch near these structures, by a step of about 0.10 eV for each such atom, so HSE06-D3(BJ)'s values are less sure."]}}}, "precursor_on_a_layer_with_one_molecule_missing": {"TiN(100)": {"note": "These take the layer as given, though r²SCAN+rVV10 doesn't show it to stay at 550 °C.", "cell": "1.78 nm², with 196 atoms in the slab and its layer, 2×2 k-points and a cutoff of 540 eV", "whole_molecule": {"held_by": "bonding of its O to the face's Ti", "shortest_distances_Å": {"its O to the face's Ti": 1.92}, "height_of_its_Mo_above_the_undisturbed_layer's_highest_heavy_atom_Å": 0.5, "bader_charge_of_the_bound_molecule_e": -1.08, "binding_energy_eV": {"r²SCAN+rVV10": -2.42, "rev-vdW-DF2": -1.59, "optB88-vdW": -1.92, "spread": "0.83 eV (34%)"}, "vibrations": "estimated", "desorption": {"log10_prefactor_per_second_at_400_C": 19.1, "log10_rate_constant_per_second": {"r²SCAN+rVV10": [-3.5, 1.6], "rev-vdW-DF2": [7.7, 9.8], "optB88-vdW": [1.3, 5.2, 7.8]}}}, "other_reactions": [{"equation": "[CHO₂]* + MoO₂Cl₂ → Cl* + [CHO₂]MoO₂Cl*, where the inhibitor's group is in square brackets", "r²SCAN+rVV10": {"reaction_energy_eV": -1.59}, "notes_on_the_results": {"doubts": ["At 400 °C its product mostly falls back."]}}]}, "Al₂O₃": {"note": "These take the layer as given, though r²SCAN+rVV10 doesn't show it to stay at 250 or 400 or 550 °C.", "cell": "1.11 nm², with 119 atoms in the slab and its layer, 1×1 k-points and a cutoff of 540 eV", "doubts": ["Some of these results are doubtful; see the notes after them."], "whole_molecule": {"held_by": "bonding of its O to the face's Al", "shortest_distances_Å": {"its O to the face's Al": 2.04}, "height_of_its_Mo_above_the_undisturbed_layer's_highest_heavy_atom_Å": 0.5, "bader_charge_of_the_bound_molecule_e": -0.02, "binding_energy_eV": {"r²SCAN+rVV10": -0.91, "rev-vdW-DF2": -0.73, "optB88-vdW": -0.94, "HSE06-D3(BJ)": -0.96, "ωB97M-V": -0.88, "spread": "0.23 eV (25%)"}, "vibrations": "estimated", "desorption": {"log10_prefactor_per_second_at_400_C": 17.3, "log10_rate_constant_per_second": {"r²SCAN+rVV10": [9.9, 11.6, 12.6], "rev-vdW-DF2": [11.6, 12.9, "at once"], "optB88-vdW": [9.6, 11.3, 12.4], "HSE06-D3(BJ)": [9.5, 11.2, 12.3], "ωB97M-V": [10.2, 11.8, 12.8], "spread": [2.1, 1.7, null]}}}, "fastest_reaction_by_r²SCAN+rVV10_at_400_C": {"equation": "O–H* + MoO₂Cl₂ → O–MoO₂Cl* + HCl", "doubts": ["Some of these results are doubtful; see the notes after them."], "sort": "exchange of its Cl with the face's O–H", "lengths_at_its_top_Å": {"O–H, parting": 1.1, "H–Cl, forming": 1.68, "Mo–O, forming": 2.15}, "reaction_energy_with_the_by_product_in_the_gas_eV": {"r²SCAN+rVV10": 0.33, "rev-vdW-DF2": 0.51, "optB88-vdW": 0.34, "HSE06-D3(BJ)": 0.3, "ωB97M-V": 0.35, "spread": "0.21 eV (64%)"}, "desorption_barrier_of_the_by_product_eV": {"r²SCAN+rVV10": 0.52, "rev-vdW-DF2": 0.47, "optB88-vdW": 0.55, "HSE06-D3(BJ)": 0.53, "ωB97M-V": 0.51, "spread": "0.08 eV (15%)"}, "vibrations": "estimated", "log10_prefactor_per_second_at_400_C": 13.2, "notes_on_the_results": {"doubts": ["Its saddle is so flat that the precursor's and the reacting atoms' vibrations show no unstable mode, so it may be only a shoulder."]}}, "other_reactions": [{"equation": "[CHO₂]* + MoO₂Cl₂ → Cl* + [CHO₂]MoO₂Cl*, where the inhibitor's group is in square brackets", "doubts": ["Some of these results are doubtful; see the notes after them."], "r²SCAN+rVV10": {"reaction_energy_eV": -0.51}, "notes_on_the_results": {"doubts": ["At 400 °C its product mostly falls back.", "Other bonds changed too, or an inhibitor was pushed up, and the energies include that."]}}], "notes_on_the_results": {"doubts": ["D3's coefficients for Mo switch near these structures, by a step of about 0.11 eV for each such atom, so HSE06-D3(BJ)'s values are less sure."]}}}, "comparison": {"about": "These are calculated steps on ideal slabs, and no forecast of whether or where a film grows, even where the methods agree. A rule that we built on such steps called 22 of 50 published cases of selective deposition rightly (44%), where always saying “no selectivity” gets 25. What follows comes from the same states as the rates above. The precursor's uptake is how often an empty site gains it for at least a second. Where the bound molecule stays that long, every collision is assumed to count, less any that a calculated saddle before that state turns back. Otherwise it's the collisions times the chance of its likeliest reaction that leaves its central atom there. It has a range where a product can fall back or carry that atom off, or where the whole molecule, if it ignored its neighbours, would fill most sites but leaves within a second, as the further step that uses that state up takes a second or no time. Where r²SCAN+rVV10 has a by-product leave within that second, its calculated exit is the further step, and gives no range. By our own criterion the inhibitor stays where a lone molecule takes the layer's form within 100 s at 100 Pa, and then can't return to the gas within a second. A form that loses an H to a metal, or an acidic one to a bare metallic nitride's N or a metal's adsorbed O (whose hop to the metal is assumed), stays instead unless it's over 0.2 eV uphill in free energy, with that H adsorbed or gone as H₂ at 0.1 Pa, and always where we lack the H's energy. The layer is then taken to be complete, unless heat removes one of its molecules, or takes one over the top of a scission on a metal (other than a β hydrogen's), within a second, which may only thin it, and the precursor then has no rate. Nor has it where a form that wouldn't last crosses such a top, or loses one of two fragments other than H, sooner than it returns to the gas. Otherwise, where no form stays the surface is taken to be clean, though a few molecules may still break there, and where only another form does, whose layer wasn't calculated, the precursor has no rate. A layer is full by our own cut-off on what a further molecule gains, and a missing molecule's site is as it was before the inhibitor came. Further bonds, cross-links and reactions of a molecule's leftover ligands are left out, and only a few sorts of loss were searched. A form that has given off a by-product is assumed not to return, though on a hydroxylated oxide it might, by taking a neighbouring OH's proton.", "the_inhibitor's_fate": {"TiN(100)": {"r²SCAN+rVV10": ["stays", "stays", "thins or decomposes"], "rev-vdW-DF2": ["stays", "stays", "thins or decomposes"], "optB88-vdW": ["stays", "stays", "thins or decomposes"]}, "Al₂O₃": {"r²SCAN+rVV10": ["thins or decomposes", "thins or decomposes", "thins or decomposes"], "rev-vdW-DF2": ["thins or decomposes", "thins or decomposes", "thins or decomposes"], "optB88-vdW": ["thins or decomposes", "thins or decomposes", "thins or decomposes"], "HSE06-D3(BJ)": ["thins or decomposes", "thins or decomposes", "thins or decomposes"], "ωB97M-V": ["thins or decomposes", "thins or decomposes", "thins or decomposes"]}}, "at_400_C": {}}}